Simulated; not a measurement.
{"formula": "BaHf2O5", "space_group": "C2/m", "property": "surface energy and band edges", "of": {"face": "(1 0 0)", "terminations": ["O, with BaO at 0.65 Å beneath it as cut", "O, with HfO at 0.23 Å beneath it as cut"]}, "method": {"name": "r²SCAN on a slab, with HSE06 for the band edges that are marked so", "program": "dft", "known_error": "In our tests on ten faces, ionisation energies were on average 0.4 eV off in HSE06 and 0.8 in r²SCAN, and up to 1.1 and 1.7 too low (MgO), and seven faces' affinities 0.3 and 0.4 eV off on average, and up to 0.9 and 1.2; the surface energy is untested."}, "notes": ["The band edges are the crystal's own, and leave out the face's states in the gap, which either side may hold.", "The slab's two sides differ, so its energy and stress are their means, and any pair of numbers is in the order of the terminations.", "The slab is bare and stoichiometric. A learned potential (PET-OMat) chose its cut and starting positions, from which r²SCAN relaxed it, with its middle held. A reconstruction may have been missed.", "The values leave out spin–orbit coupling.", "The remaining notes are on the crystal's structure and ground state.", "The gap in r²SCAN is typically 20 to 30% too narrow, by our tests."], "caution": "Some of these results are doubtful; see the notes after them.", "structure": {"cell": {"a": 18.239, "b": 4.098, "c": 9.808, "beta": 102.3}, "sites": [["Ba", "2a", 0, 0, 0], ["Ba", "4i", 0.1484, 0, 0.4995], ["Hf", "4i", 0.2919, 0, 0.1292], ["Hf", "4i", 0.3421, 0, 0.8177], ["Hf", "4i", 0.462, 0, 0.2918], ["O", "2d", 0, 0.5, 0.5], ["O", "4i", 0.0379, 0, 0.7226], ["O", "4i", 0.1765, 0, 0.1612], ["O", "4i", 0.2371, 0, 0.8993], ["O", "4i", 0.297, 0, 0.6213], ["O", "4i", 0.3501, 0, 0.3193], ["O", "4i", 0.3872, 0, 0.0605], ["O", "4i", 0.4489, 0, 0.8077]], "relaxed_in": "r²SCAN", "starting_structure": "a guess, made by putting other elements into another crystal's structure, and relaxing or resizing it with learned potentials", "slab": {"atoms": 72, "thickness_A": 26.7, "surface_cell": {"a": 4.1, "b": 9.81, "gamma": 90.0}}}, "values": {"mean_surface_energy_J_per_m2": 1.04, "ionisation_energy_eV": [6.69, 5.54], "electron_affinity_eV": [2.59, 1.44], "ionisation_energy_hse06_eV": [7.41, 6.18], "electron_affinity_hse06_eV": [2.3, 1.07], "filled_surface_states_above_valence_top_eV": 0.22, "empty_surface_states_below_conduction_bottom_eV": 0.38, "mean_tensile_surface_stress_averaged_over_directions_N_per_m": 1.8, "outer_atoms_move_out_from_slab_middle_A": [{"O": -0.06}, {"O": -0.2}]}, "ground_state": {"method": "r²SCAN", "program": "dft", "energy_above_hull_meV_per_atom": 93, "magnetic_order": "none"}, "notes_on_the_results": {"notes": ["Relaxing moves O atoms by up to 1.6 Å, so the values are of a face that has rearranged, and may no longer end as it was cut.", "The cut breaks 10.0 Ba–O (3.05 to 3.27 Å) and 7.5 Hf–O (1.97 to 2.39 Å) bonds per nm², besides 7.5 Ba–O (3.39 to 3.62 Å) contacts, for the two new faces together."]}, "run_times": {"this_property": ["The learned potential PET-OMat, first guess at the structure, which DFT may not use (24 atoms): 12 s on 4 vCPUs (AMD EPYC).", "The learned potential PET-OMat, screening and relaxations of candidate slabs, 5 runs: from 11 s (at most 128 atoms) to 7.6 min (at most 128 atoms, 13 faces) on 16 vCPUs (AMD EPYC), summing to 16 min.", "r²SCAN relaxation in a fixed cell, 6 runs (cell with vacuum): from 70 s (48 atoms, 8 k-points, 8 steps) to 3.4 min (96 atoms, 4 k-points, 6 steps) on 16 vCPUs, summing to 15 min.", "r²SCAN single point, 11 runs: from 13 s (48 atoms, 3×3×3 k-mesh) to 4.5 min (216 atoms, 6 k-points, cell with vacuum) on 16 vCPUs, summing to 19 min.", "r²SCAN single point, 2 runs: 41 s (24 atoms, 45 k-points) and 79 s (48 atoms, 6 k-points, cell with vacuum) on 4 vCPUs (Intel Xeon).", "r²SCAN single point with band energies, 3 runs (cell with vacuum): from 1.7 min (72 atoms, 15 k-points, bands at 21 k-points) to 12 min (216 atoms, 6 k-points, bands at 10 k-points) on 16 vCPUs, summing to 20 min.", "r²SCAN single point with band energies, 2 runs (24 atoms, 25 k-points, bands at 1 k-point): 20 s each on 4 vCPUs (Intel Xeon).", "HSE06 single point with band energies (24 atoms, 25 k-points, bands at 2 k-points): 51 s on 16 vCPUs (Intel Xeon).", "HSE06 single point, 3 runs (cell with vacuum): from 2.1 min (48 atoms, 6 k-points) to 11 min (144 atoms, 2 k-points) on 16 vCPUs, summing to 19 min.", "Together these used 24 vCPU-hours.", "These runs were for 3 cuts of its faces together."]}}